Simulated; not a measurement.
{"formula": "C10H10Br2Cl4CuN2", "space_group": "C2/c", "property": "electric field gradients and quadrupole couplings", "method": {"name": "r²SCAN+rVV10", "program": "dft", "known_error": "In our tests on 74 crystals, none a known magnet or with a U, 83 quadrupole couplings lay typically 10% from the measured ones, but small ones can be far off, and in four salts with nearly degenerate d orbitals Fe's Mössbauer splittings were mostly 1.6 to 3 times too large."}, "notes": ["The gradients are for atoms at rest. Vzz is the tensor's principal value of largest size. A coupling is the size of eQVzz/h, for the isotope's tabulated quadrupole moment Q (Stone, IAEA, INDC(NDS)-0833, 2021). A site's number counts its element's sites in the structure's order.", "The gradients are those of the magnetic state, whose order, uneven filling of the orbitals or slight distortion can give a site a gradient or an asymmetry that the structure's symmetry forbids. Where it makes a site's atoms differ, the largest is given. An NQR line leaves out the hyperfine field of that order, which would split it.", "Our tests had no ²H, and no ¹⁴N in a molecule. Where water or a CH₃, NH₃ or NH₄ group turns, a measured coupling is an average, and can be far smaller.", "The remaining notes are on the crystal's structure and ground state.", "r²SCAN binds monovalent Cu in halides too weakly against divalent Cu and the metal, by 0.3 to 0.5 eV for each Cu atom in our tests against measurement. So it makes the real CuCl, CuBr and CuI unstable, and halides with less Cu too stable.", "Without a U, the gap in r²SCAN+rVV10 of a compound with moments on an open d shell can be several times too narrow.", "r²SCAN+rVV10 can choose the wrong magnetic order, or give one to a crystal that really has none."], "caution": "The crystal's structure or ground state is in some doubt; see the notes after the results.", "values": {"sites": {"N": {"Vzz_1e21_V_per_m2": 2.69, "asymmetry": 0.14, "isotope": "14N", "quadrupole_coupling_size_MHz": 1.33, "highest_NQR_line_MHz": 1.05}, "H1": {"Vzz_1e21_V_per_m2": 2.77, "asymmetry": 0.02, "isotope": "2H", "quadrupole_coupling_size_MHz": 0.191, "highest_NQR_line_MHz": 0.144}, "H2": {"Vzz_1e21_V_per_m2": 2.79, "asymmetry": 0.04, "isotope": "2H", "quadrupole_coupling_size_MHz": 0.193, "highest_NQR_line_MHz": 0.146}, "H3": {"Vzz_1e21_V_per_m2": 2.81, "asymmetry": 0.06, "isotope": "2H", "quadrupole_coupling_size_MHz": 0.194, "highest_NQR_line_MHz": 0.148}, "H4": {"Vzz_1e21_V_per_m2": 2.66, "asymmetry": 0.07, "isotope": "2H", "quadrupole_coupling_size_MHz": 0.184, "highest_NQR_line_MHz": 0.141}, "H5": {"Vzz_1e21_V_per_m2": 2.33, "asymmetry": 0.18, "isotope": "2H", "quadrupole_coupling_size_MHz": 0.161, "highest_NQR_line_MHz": 0.128}, "Cu": {"Vzz_1e21_V_per_m2": -15.2, "asymmetry": 0.0, "Vzz_axis": "at 69° to its shortest bond (to Cl)", "isotope": "63Cu", "quadrupole_coupling_size_MHz": 80.9, "highest_NQR_line_MHz": 40.4}, "C1": {"Vzz_1e21_V_per_m2": 4.52, "asymmetry": 0.1}, "C2": {"Vzz_1e21_V_per_m2": 3.41, "asymmetry": 0.31}, "C3": {"Vzz_1e21_V_per_m2": 2.94, "asymmetry": 0.46}, "C4": {"Vzz_1e21_V_per_m2": -3.69, "asymmetry": 0.68}, "C5": {"Vzz_1e21_V_per_m2": -2.43, "asymmetry": 0.08}, "Br": {"Vzz_1e21_V_per_m2": 82.7, "asymmetry": 0.12, "isotope": "79Br", "quadrupole_coupling_size_MHz": 617, "highest_NQR_line_MHz": 309}, "Cl1": {"Vzz_1e21_V_per_m2": 11.1, "asymmetry": 0.12, "isotope": "35Cl", "quadrupole_coupling_size_MHz": 21.9, "highest_NQR_line_MHz": 11.0}, "Cl2": {"Vzz_1e21_V_per_m2": 12.6, "asymmetry": 0.12, "isotope": "35Cl", "quadrupole_coupling_size_MHz": 24.9, "highest_NQR_line_MHz": 12.5}}}, "structure": {"cell": {"a": 13.722, "b": 9.601, "c": 12.387, "beta": 93.42}, "sites": [["N", "8f", 0.2187, 0.1137, 0.4175], ["H", "8f", 0.0257, 0.2565, 0.0051], ["H", "8f", 0.0552, 0.3527, 0.3354], ["H", "8f", 0.0559, 0.0679, 0.6041], ["H", "8f", 0.2179, 0.2521, 0.2904], ["H", "8f", 0.2145, 0.4253, 0.6058], ["Cu", "4e", 0, 0.6699, 0.25], ["C", "8f", 0.0437, 0.2152, 0.4722], ["C", "8f", 0.0881, 0.269, 0.383], ["C", "8f", 0.0884, 0.1092, 0.5335], ["C", "8f", 0.1766, 0.2158, 0.3569], ["C", "8f", 0.1773, 0.0594, 0.5035], ["Br", "8f", 0.2467, 0.0811, 0.0788], ["Cl", "8f", 0.0902, 0.4883, 0.6643], ["Cl", "8f", 0.1178, 0.1794, 0.8027]], "relaxed_in": "r²SCAN+rVV10", "starting_structure": "a measured one from the Crystallography Open Database"}, "ground_state": {"method": "r²SCAN+rVV10", "program": "dft", "energy_above_hull_meV_per_atom": 221, "magnetic_order": "ferromagnetic", "kind_of_order_is_decided_in_this_method": false}, "notes_on_the_results": {"notes": ["By Löwdin's projections, Cu's d orbitals hold 9.41 electrons, and dxy + dx²−y² − (dxz + dyz)/2 − dz² is −0.53, with z along the axis of Vzz. These counts move charge from anions to cations, so they compare only between sites with like neighbours, and to about 0.03 electron. A positive imbalance makes Vzz more positive, but uneven p orbitals, which aren't counted, often outweigh it.", "The remaining notes are on the crystal's structure and ground state.", "Its cell's c ends 10% shorter than in the measured structure from which it began. The calculation leaves out thermal and zero-point expansion.", "The magnetic order is undecided, since the lowest states are too close to rank with confidence. The spins lie 7.0 Å or more apart and hardly couple, so they would be paramagnetic at all but the lowest temperatures."]}, "run_times": {"this_property": ["r²SCAN+rVV10 single point with electric field gradients (58 atoms, 48 k-points, spin-polarised): 2.3 min on 16 vCPUs (Intel Xeon).", "r²SCAN+rVV10 single point (58 atoms, 48 k-points, spin-polarised): 2.4 min on 16 vCPUs (Intel Xeon).", "Together these used 74 vCPU-minutes."]}}